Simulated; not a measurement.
{"formula": "Ni6GaAs", "space_group": "P4/mmm", "property": "electric field gradients and quadrupole couplings", "method": {"name": "r²SCAN", "program": "our DFT code", "known_error": "In our tests on 74 crystals, none a known magnet or with a U, 83 quadrupole couplings lay typically 10% from the measured ones, but small ones can be far off, and in four salts with nearly degenerate d orbitals Fe's Mössbauer splittings were mostly 1.6 to 3 times too large."}, "notes": ["The gradients are for atoms at rest. Vzz is the tensor's principal value of largest size. A coupling is the size of eQVzz/h, for the isotope's tabulated quadrupole moment Q (Stone, IAEA, INDC(NDS)-0833, 2021). A site's number counts its element's sites in the structure's order.", "The gradients are those of the magnetic state, whose order, uneven filling of the orbitals or slight distortion can give a site a gradient or an asymmetry that the structure's symmetry forbids. Where it makes a site's atoms differ, the largest is given. An NQR line leaves out the hyperfine field of that order, which would split it."], "caution": "Some of these results are doubtful; see the notes after them.", "values": {"sites": {"Ni1": {"Vzz_1e21_V_per_m2": -3.24, "asymmetry": 0.0, "isotope": "61Ni", "quadrupole_coupling_size_MHz": 12.7, "highest_NQR_line_MHz": 6.35}, "Ni2": {"Vzz_1e21_V_per_m2": -6.2, "asymmetry": 0.0, "isotope": "61Ni", "quadrupole_coupling_size_MHz": 24.3, "highest_NQR_line_MHz": 12.1}, "Ni3": {"Vzz_1e21_V_per_m2": -4.57, "asymmetry": 0.13, "isotope": "61Ni", "quadrupole_coupling_size_MHz": 17.9, "highest_NQR_line_MHz": 8.98}, "Ga": {"Vzz_1e21_V_per_m2": -0.02}, "As": {"Vzz_1e21_V_per_m2": 0.82, "asymmetry": 0.0, "Vzz_axis": "along c", "isotope": "75As", "quadrupole_coupling_size_MHz": 6.13, "highest_NQR_line_MHz": 3.07}}}, "structure": {"cell": {"a": 3.534, "c": 7.096}, "sites": [["Ni", "1a", 0, 0, 0], ["Ni", "1b", 0, 0, 0.5], ["Ni", "4i", 0, 0.5, 0.2516], ["Ga", "1c", 0.5, 0.5, 0], ["As", "1d", 0.5, 0.5, 0.5]], "relaxed_in": "r²SCAN", "starting_structure": "a calculated one, made by putting other elements into a structure from the Materials Project or the Crystallography Open Database and relaxing it with the learned potential PET-OMat"}, "ground_state": {"method": "r²SCAN", "program": "our DFT code", "energy_above_hull_meV_per_atom": 25, "magnetic_order": "ferromagnetic", "kind_of_order_is_decided_in_this_method": false}, "notes_on_the_results": {"notes": ["By Löwdin's projections, As's p orbital along the axis of Vzz holds 1.22 electrons, and the two across it 1.24 each on average. These counts move charge from anions to cations, so they compare only between sites with like neighbours, and to about 0.03 electron. In our tests an imbalance of under 0.2 electron followed the gradient poorly.", "The gradient at Ni1, Ni2 and Ni3 is less sure than the known error says. In our repeats of gradients over 0.3 × 10²¹ V/m² that passed our other checks, our DFT code's and VASP's sizes differed by over a quarter at 17 of 48 sites of Ni and 12 of 44 of Ir, against 4% of all others.", "At Ni1, Ni2, Ni3 and Ga, a coarser mesh of k-points may change the gradient by up to a quarter, or by 0.04 × 10²¹ V/m² where it is small.", "At Ga the asymmetry comes out as 0.00, and 69Ga's coupling and highest NQR line as 0.091 and 0.046 MHz. Only Vzz is given as a value, and it shows only that the gradient is near zero, since in a metal so small a one may be mostly the k-mesh's noise.", "The remaining notes are on the crystal's structure and ground state.", "The magnetic order is undecided, since the lowest states are too close to rank with confidence. DFT often gives a metal weak moments that the real one lacks, so this one's may not be real."]}, "run_times": {"this_property": ["Our DFT code, r²SCAN single point with electric field gradients, 2 runs (8 atoms, spin-polarised): 44 s (2,028 k-points) and 86 s (4,536 k-points) on 16 vCPUs (AMD EPYC).", "Our DFT code, r²SCAN single point (8 atoms, 968 k-points, spin-polarised): 2.0 min on 4 vCPUs (AMD EPYC).", "Together these used 43 vCPU-minutes."]}}